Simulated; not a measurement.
{"formula": "Hf2N2Te", "space_group": "P-3m1", "property": "relaxed structure and formation energy", "method": {"name": "r²SCAN", "program": "dft", "known_error": "On compounds other than oxides and halides in our tests, it missed measured formation enthalpies by 0.06 eV per atom and volumes by 1.6% on average. Its competing phases and elements may have used any of our builds. Put on one zero, their energies agreed within 0.13 meV per atom in nine of ten, but about one magnetic run in fifty ended in another state."}, "notes": ["A learned potential took the relaxation's first steps, and DFT finished it. No distortion of lower symmetry was looked for, except any that an order of spins or orbitals brings, so the crystal may be unstable against one.", "The values with spin–orbit coupling rest on a further run, with no atom moved. All the others leave it out.", "The hull is built from a list of measured and predicted phases of these elements, in the same method. Most of those were relaxed by a learned potential and then loosely by DFT, which in a few left the potential's cell as it was.", "In our tests the cohesive energies of 22 transition metals missed by 0.4 eV per atom on average, and a compound carries its elements' errors in proportion.", "The states at the Fermi level are averaged over about 0.1 eV.", "The formation energy is relative to hcp Hf, N₂ molecules and trigonal Te."], "structure": {"cell": {"a": 3.661, "c": 7.043}, "sites": [["Hf", "2d", "1/3", "2/3", 0.3197], ["N", "2d", "1/3", "2/3", 0.6252], ["Te", "1a", 0, 0, 0]], "relaxed_in": "r²SCAN", "before_relaxation": {"source": "a calculated one from the Alexandria database", "space_group": "P-3m1", "cell": {"a": 3.666, "c": 7.086}, "sites": [["Hf", "2d", "1/3", "2/3", 0.321], ["N", "2d", "1/3", "2/3", 0.6258], ["Te", "1a", 0, 0, 0]]}}, "values": {"formation_energy_eV_per_atom": -1.63, "energy_above_hull_meV_per_atom": 13, "cohesive_energy_eV_per_atom": 6.54, "band_gap_eV": 0.0, "states_at_fermi_level_per_eV_per_atom": 0.1, "unenhanced_sommerfeld_coefficient_mJ_per_K2_per_mol_of_atoms": 0.23, "density_g_per_cm3": 10.41, "volume_Å3_per_atom": 16.35, "magnetic_order": "none", "formation_energy_with_spin_orbit_eV_per_atom": -1.623, "band_gap_with_spin_orbit_eV": 0.0, "states_at_fermi_level_with_spin_orbit_per_eV_per_atom": 0.09, "dimensions_of_bonding": 3, "is_polar": false, "nearest_neighbours_Å": {"Hf–N": 2.15, "Hf–Te": 3.09}, "neighbours": {"Hf": "4 N at 2.15 Å and 3 Te at 3.09 Å", "N": "4 Hf at 2.15 Å", "Te": "6 Hf at 3.09 Å"}, "shortest_distances_of_other_pairs_Å": {"Hf–Hf": 3.3}, "lowest_mixture_of_other_formulas": [{"formula": "Hf3N4", "space_group": "Pnma", "share_of_atoms": 0.7, "formation_energy_eV_per_atom": -1.873, "structure_is_from": "the Materials Project"}, {"formula": "HfTe2", "space_group": "P-3m1", "share_of_atoms": 0.3, "formation_energy_eV_per_atom": -0.994, "structure_is_from": "the Materials Project"}], "energy_above_that_mixture_meV_per_atom": -21}, "notes_on_the_results": {"notes": ["Through its 4 N and 3 Te, Hf shares edges with 12 Hf, and corners with 3 Hf.", "The crystal lies 13 meV per atom above another structure of this formula, one from Alexandria in space group Immm. That structure has a formation energy of −1.644 eV per atom and 19.1 Å³ per atom, and is listed with 5 atoms in its primitive cell. On its own mesh of k-points, that structure's gap is 1.1 eV in r²SCAN.", "The relaxed crystal is itself among the listed phases, one built by analogy with a form of Hf₂N₂Se.", "No lower state came from starting with parallel spins.", "It has no gap, as the valence and conduction bands overlap, by at least 0.65 eV.", "With spin–orbit coupling it has no gap, as the valence and conduction bands overlap by at least 0.99 eV. Without it there is none, as they overlap by at least 0.65 eV. The two overlaps come from different k-points, so a change in them needn't all be the coupling's."]}, "run_times": {"relaxation_and_ground_state": ["The learned potential PET-MAD, first guess at the structure, which DFT may not use (5 atoms): 12 s on 4 vCPUs (AMD EPYC).", "r²SCAN single point, 5 runs (5 atoms): from 3 s (450 k-points, light settings) to 8 s (450 k-points, spin-polarised, light settings) on 4 vCPUs (AMD EPYC), summing to 26 s.", "r²SCAN relaxation (5 atoms, 576 k-points, 5 steps): 13 s on 4 vCPUs (AMD EPYC).", "r²SCAN single point with band energies, 2 runs (5 atoms, 648 k-points): 8 s (bands at 14 k-points) and 15 s (bands at 323 k-points) on 4 vCPUs (AMD EPYC).", "r²SCAN single point with band energies (5 atoms, 648 k-points, bands at 1,058 k-points): 11 s on 16 vCPUs (AMD EPYC).", "r²SCAN single point with density of states (5 atoms, 243 k-points, 1,944-point k-mesh for the density of states): 9 s on 4 vCPUs (AMD EPYC).", "r²SCAN+SOC single point with density of states (5 atoms, 243 k-points, 1,944-point k-mesh for the density of states): 11 s on 16 vCPUs (AMD EPYC).", "r²SCAN+SOC single point with band energies (5 atoms, 243 k-points, bands at 10 k-points): 11 s on 4 vCPUs (AMD EPYC).", "Together these used 12 vCPU-minutes."]}}